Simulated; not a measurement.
{"material": "amorphous Si₅₅N₂₈C₁₂H₅ at 2.424 g/cm³", "nominal_atomic_percent": {"C": 12.0, "H": 5.0, "N": 28.0, "Si": 55.0}, "how_its_cells_were_made": "Learned potentials (NEPs) cooled 6 melts of about 103 atoms (starting temperature 3400 to 4000 K) at 7.5 to 33 K/ps, at the stated density. Of several coolings of each, the amorphous one of lowest energy was annealed by the learned potential PET-MAD. The amorphous ones were 2 from NEP89 and 4 from the NEP fitted to PBEsol. VASP, in r²SCAN+rVV10 without spin, then relaxed each glass's atoms at 0 K. Springs hindered gas molecules from forming while it was hot. The density is an input. So fast a quench leaves far more dangling bonds than a real film has, and the composition may really crystallise or unmix.", "cell": "Number 3 of 6. One cell's values scatter about the glass's.", "atoms_in_the_cell": {"C": 12, "H": 5, "N": 29, "Si": 56}, "structure": {"method": "A learned potential's quench, last relaxed in r²SCAN+rVV10 by our DFT code.", "cubic_cell_side_angstrom": 11.339, "positions_angstrom": {"C": [[4.88, 9.46, 5.92], [8.83, 3.86, 7.13], [9.03, 0.05, 5.5], [3.17, 0.14, 1.27], [7.15, 8.78, 1.35], [3.57, 3.01, 0.21], [3.59, 8.81, 10.67], [2.64, 11.05, 4.34], [6.24, 0.92, 6.92], [10.09, 7.99, 4.56], [7.95, 0.12, 2.61], [8.13, 9.61, 9.87]], "H": [[5.12, 4.38, 4.37], [8.33, 2.59, 1.38], [7.82, 4.53, 0.7], [1.56, 4.81, 5.15], [4.17, 6.81, 6.66]], "N": [[4.55, 1.84, 4.7], [8.07, 0.4, 11.26], [0.26, 7.39, 6.92], [10.64, 2.77, 9.39], [10.78, 8.31, 9.62], [7.51, 9.72, 7.09], [10.81, 5.54, 8.85], [3.81, 8.22, 3.65], [7.42, 9.22, 4.38], [1.86, 6.96, 9.24], [5.85, 1.65, 1.5], [8.75, 0.89, 8.35], [5.59, 10.68, 0.16], [1.27, 1.08, 8.42], [3.48, 0.22, 7.09], [6.63, 7.49, 8.57], [5.26, 10.53, 3.04], [8.93, 6.73, 7.18], [7.84, 5.13, 9.23], [1.27, 4.67, 10.79], [0.9, 9.77, 0.36], [2.08, 2.27, 5.82], [5.44, 10.12, 8.73], [10.68, 11.23, 10.01], [1.63, 9.79, 8.88], [3.48, 0.27, 9.86], [10.88, 2.02, 6.79], [1.31, 1.81, 11.04], [1.68, 3.7, 8.24]], "Si": [[1.42, 8.35, 6.02], [2.75, 8.45, 9.04], [4.12, 9.79, 4.18], [9.64, 2.37, 7.95], [6.13, 1.96, 5.39], [7.9, 5.31, 3.79], [0.3, 9.78, 10.05], [3.35, 3.81, 8.9], [7.13, 6.76, 7.01], [2.85, 8.01, 2.33], [1.03, 10.45, 5.16], [2.62, 5.72, 10.22], [5.59, 2.68, 7.64], [2.98, 1.28, 11.17], [2.47, 11.31, 8.48], [0.25, 1.35, 9.8], [0.24, 7.09, 8.65], [1.17, 2.33, 7.26], [9.13, 9.67, 4.55], [3.22, 1.02, 5.52], [9.01, 8.4, 1.38], [7.4, 6.66, 9.93], [6.64, 8.81, 5.83], [0.38, 4.17, 9.36], [8.2, 1.18, 4.16], [8.95, 11.31, 9.83], [9.52, 10.44, 2.43], [10.7, 0.92, 5.44], [9.21, 8.14, 10.37], [2.6, 9.69, 0.72], [4.96, 0.12, 1.6], [7.94, 0.08, 7.01], [0.89, 2.7, 2.68], [6.84, 9.88, 2.9], [1.75, 3.34, 0.48], [9.51, 4.43, 5.36], [7.57, 1.34, 1.27], [0.38, 10.25, 1.98], [7.08, 4.41, 7.71], [9.21, 7.0, 3.22], [6.91, 9.18, 8.6], [10.2, 6.81, 6.0], [9.24, 5.35, 8.22], [3.95, 7.2, 0.29], [6.76, 4.94, 1.67], [2.02, 3.53, 4.55], [0.51, 8.42, 3.77], [4.96, 3.17, 1.48], [3.67, 8.22, 6.76], [4.21, 3.33, 3.78], [10.16, 2.61, 3.89], [1.99, 0.44, 2.7], [6.29, 7.11, 0.71], [4.59, 10.32, 10.19], [5.06, 10.85, 7.19], [7.21, 10.18, 0.04]]}}, "density": {"method": "It's an input.", "g_per_cm3": 2.42}, "pressure": {"method": "The static pressure at that density, in r²SCAN+rVV10 by our DFT code.", "known_error": "It was within 1.5 GPa of VASP's in 19 films. It depends on the quench, and isn't a prediction of a deposited film's stress.", "gpa": -1.9}, "thermal_conductivity": {"method": "Calculated by the harmonic theory of Allen and Feldman, in r²SCAN+rVV10 without spin, by our plane-wave PAW DFT code. That relaxed the cell's atoms again at its volume, to 0.003 eV/Å, and found its force constants by perturbation theory, at 500 eV and the k-point (¼, ¼, ¼). They were interpolated to 4×4×4 wavevectors, with the long-ranged forces of the Born charges. A mode's diffusivity sums its couplings to the others by the heat flux, and we gave that sum's delta function a Gaussian's standard deviation of 1.5 meV, which is four spacings of the lower half of the modes. The modes have Bose–Einstein statistics, and the structure is frozen at every temperature. Anharmonicity, the long free paths of sound waves, any electrons' heat and a film's interfaces are left out.", "known_error": "It failed its check, and can read far too low. For 17 films of silicon nitride, silicon and carbon at room temperature, it gave a median 0.7 of the measured value, and 0.4 to 1.0 for eight in ten. It told them apart no better than one constant does. Hydrogenated silicon came out at a third of the measured value, and a bulk diamond-like carbon at under a tenth. Three carbon films read 0.8 to 1.5 at room temperature, and 0.4 to 0.9 at 100 K.", "cautions": ["Some of these results are doubtful; see the notes after them."], "at_300_k_w_per_m_k": 0.846, "along_x_y_and_z_at_300_k_w_per_m_k": [0.916, 0.726, 0.896], "by_temperature_w_per_m_k": {"100 K": 0.371, "150 K": 0.56, "200 K": 0.692, "250 K": 0.782, "300 K": 0.846, "400 K": 0.927, "500 K": 0.972, "600 K": 1.0}, "notes_on_the_results": {"cautions": ["In this cell, halving or doubling the Gaussian changes the value at 100 K by 12%."]}}, "dielectric_response": {"method": "Perturbation theory in r²SCAN+rVV10 by our DFT code, on a shifted 2×2×2 mesh, with the ions' part from the harmonic modes at Γ. One soft mode can dominate that part in a cell.", "known_error": "These weren't checked against measurements, and defect levels in a quenched cell's gap can inflate them. In 16 cells the electronic constant was a median 7% above that of a method in VASP, and the static one 11%.", "electronic_dielectric_constant": 7.45, "static_dielectric_constant": 12.5, "mean_born_charges_e": {"C": -2.51, "H": -0.54, "N": -2.86, "Si": 2.07}}, "run_times": ["r²SCAN+rVV10 relaxation, perturbation theory with a field and Allen–Feldman sums in our DFT code (102 atoms): 665 s on 16 vCPUs (AMD EPYC)."]}